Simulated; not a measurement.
{"formula": "NaCuZrSe2S", "space_group": "C2/m", "property": "band gap", "method": {"name": "HSE06, without phonons or spin–orbit coupling, but for the values that name the coupling", "program": "dft", "known_error": "In our tests on nine compounds of Cu with an early transition metal, HSE06 was usually too wide, by 0.3 eV on average, and in two such oxides of Ag it was within 0.25."}, "notes": ["Coordinates of k are in the reciprocal axes of the conventional cell."], "structure": {"cell": {"a": 13.398, "b": 3.787, "c": 10.091, "beta": 93.98}, "sites": [["Na", "4i", 0.2423, 0, 0.2888], ["Cu", "4i", 0.4701, 0, 0.7451], ["Zr", "2a", 0, 0, 0], ["Zr", "2c", 0, 0, 0.5], ["Se", "4i", 0.0842, 0, 0.7564], ["Se", "4i", 0.3643, 0, 0.9258], ["S", "4i", 0.3751, 0, 0.5496]], "relaxed_in": "r²SCAN", "starting_structure": "a calculated one from the Open Quantum Materials Database"}, "values": {"band_gap_eV": 0.96, "gap_type": "direct", "valence_top_at": "zone-boundary point k = (1, 0, 0)", "conduction_bottom_at": "zone-boundary point k = (1, 0, 0)", "least_direct_gap_eV": 0.96, "band_gap_with_spin_orbit_eV": 0.94}, "ground_state": {"method": "r²SCAN", "program": "dft", "energy_above_hull_meV_per_atom": 7, "band_gap_eV": 0.47, "magnetic_order": "none"}, "notes_on_the_results": {"notes": ["The gap with spin–orbit coupling is HSE06's, less the 0.02 eV that the coupling takes from the gap in r²SCAN on this structure."]}, "run_times": {"this_property": ["HSE06 single point with band energies (12 atoms, 81 k-points, bands at 5 k-points): 50 s on 16 vCPUs (Intel Xeon).", "HSE06 single point (12 atoms, 81 k-points): 20 s on 16 vCPUs (AMD EPYC).", "r²SCAN+SOC single point with band energies (12 atoms, 81 k-points, with a search for the band edges over many further k-points): 26 s on 16 vCPUs (Intel Xeon).", "Together these used 26 vCPU-minutes.", "Of these, the runs added for a study of the band edges with spin–orbit coupling (methods run: r²SCAN+SOC) used 6.9 vCPU-minutes.", "A calculation may also rest on runs that weren't added for it."]}}